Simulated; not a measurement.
{"formula": "Hf3Pd5", "space_group": "P4/mmm", "property": "optical response and colour of a metal", "method": {"name": "r²SCAN", "program": "dft", "known_error": "In our tests on 21 metals, its reflectance near 633 nm missed the measured one by 4 percentage points in the median, but by 19 to 28 in copper, TiN and AuAl₂, and in an earlier test by 38 in VN."}, "notes": ["The spectrum is that of independent particles, without local fields or spin–orbit coupling. The free electrons' damping isn't calculated, but taken as 0.1 eV. The transitions between bands are smeared by 0.1 eV, and their lifetimes, which would smooth peaks and dips, are left out.", "A reflectance is a flat surface's at normal incidence, and the colour is that of its mirror reflection in daylight. They and ε are means over polarisations. The film is free-standing and has that mean ε, and the sunlight is AM1.5G. The sphere is far smaller than the wavelength, and a value for a range is a mean over photon energy. The dip is the lowest clear local minimum from 390 to 750 nm, and its place is only rough.", "The lowest plasmon is taken as the first energy at which ε₁ rises through zero with an ε₂ under 2, or under 5 if that zero is sharp. The strongest peak of energy loss can lie far higher. Over 8 eV ε₁ often grazes zero, so the plasmon can be many eV wide, and another zero could have counted. Its energy hasn't been tested against measurement."], "values": {"unscreened_plasma_energy_of_free_electrons_eV": 4.35, "least_unscreened_plasma_energy_over_polarisations_eV": 3.41, "polarisation_of_plasmon_and_onset": "across c", "lowest_plasmon_eV": 11.41, "interband_onset_eV": null, "reflectance_percent": {"450 nm": 36, "550 nm": 35, "633 nm": 37, "650 nm": 37}, "permittivity_at_633_nm": {"ε1": 4.2, "ε2": 8.1}, "dip_in_reflectance": {"wavelength_nm": 560, "reflectance_percent": 35}, "interband_ε2": {"0.5 eV": 48, "0.75 eV": 49, "1 eV": 21, "1.25 eV": 13, "1.5 eV": 7.4, "2 eV": 7.9, "3 eV": 12, "5 eV": 15}, "colour_CIELAB": {"L*": 66, "a*": 1, "b*": -1, "C*": 1}, "sunlight_absorbed_by_an_opaque_piece_percent": 49, "daylight_through_a_10_nm_film_percent": 45, "width_of_hyperbolic_range_eV": 0.0, "absorption_of_a_small_sphere_in_water_um2_per_um3": {"400 to 700 nm": 13, "700 to 1350 nm": 9.8}, "mean_interband_ε2_from_800_to_2500_nm": 26}, "structure": {"cell": {"a": 3.425, "c": 11.71}, "sites": [["Hf", "1a", 0, 0, 0], ["Hf", "2h", 0.5, 0.5, 0.3603], ["Pd", "1b", 0, 0, 0.5], ["Pd", "2g", 0, 0, 0.2528], ["Pd", "2h", 0.5, 0.5, 0.1204]], "relaxed_in": "r²SCAN", "starting_structure": "a calculated one, made by putting other elements into a structure from the Materials Project or the Crystallography Open Database and relaxing it with the learned potential PET-OMat"}, "ground_state": {"method": "r²SCAN", "program": "dft", "energy_above_hull_meV_per_atom": 0, "magnetic_order": "none"}, "notes_on_the_results": {"notes": ["The free electrons' plasma energy is 4.35 eV (4.7 across c and 3.4 along c). The plasmon is given for light polarised across c, where the crystal conducts best. That polarisation's ε₁ first rises through zero at 1.86 eV, but with an ε₂ of 9.1 that is too damped to count as a plasmon. The lowest zero that is sharp, or has little loss, is the plasmon at 11.41 eV.", "Up to 8 eV, the mean ε₂ of the transitions between bands has a local peak of 17 at 4.8 eV. For light polarised across c, the ε₂ of the transitions between bands is already over 1 at 0.3 eV, the lowest energy that is looked at, so no onset is given. A clear window, in which it stays under 1 just above the plasmon, is looked for only where the plasmon lies under 5 eV.", "At 633 nm, depending on the polarisation, it reflects 39% across c and 33% along c, a contrast of 6 points.", "Between 0.5 and 5 eV, a small sphere of it in water absorbs with its most prominent peak at 1.61 eV, where its cross-section for each volume is 16 μm² per μm³ and ε is −3.8 + 8.8i for the polarisation that absorbs most. By 5 eV that cross-section has risen further, to 35. The sphere's plasmon needs ε₁ near −3.5 and a small ε₂.", "From 1.37 eV to 1.85 eV, ε₁ is negative for one polarisation and positive for another, and that is the widest of several such stretches. But to count as hyperbolic it has to be larger in size than ε₂ in both, and no such range is 0.05 eV wide. Within that stretch it comes nearest at 1.54 eV, where ε is −5.9 + 8.8i across c and 4.1 + 5.9i along c."]}, "run_times": {"this_property": ["r²SCAN single point with independent-particle optics (8 atoms, 486 k-points, 169 bands, k·p interpolation between the k-points): 2.1 min on 4 vCPUs (AMD EPYC)."]}}